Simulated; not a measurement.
{"series": "XPS lines: Al in place of the X (X is the site's own atom), at the dangling bond that H102 leaves in a stack of HfO₂/SiO₂ on Si(001), and in stacks of the same bonding, by the channel's share of Ge", "what_changes": "the channel's share of Ge. The atom with the hole differs too, as each member says", "about": "These values are gathered from the members' own records, and the series may have further members that aren't given here. A pair of members is compared in the methods that have both. The methods disagree on it if two put it in opposite orders, each by more than any stated margin, and it's otherwise too close to tell if one is within that margin. Signs are counted likewise. A percentage is null where the mean size is within the margin. Agreement between methods doesn't show that they're right.", "quantities": [{"quantity": "the added atom's Al 2p binding energy from the valence edge of the first layer, in eV, with the defect in charge 0", "methods_and_checks": [{"for": ["0%: a dangling bond on Si, backed by two Si and one O, with Al in place of the Si (built at H102 and Si91), 0.7 Å into the Si from interface 1: Al290, added, with bonds to two Si and one O"], "about": "XPS binding energies by ΔSCF in VASP 6.6.1, with plane waves to 420 eV and PAW potentials, in the screened hybrid HSE06, the meta-GGA r²SCAN and the GGA PBEsol, each self-consistent. A binding energy is the total energy with one core electron taken from one atom, less the ground state's, with the atoms held. The valence electrons relax about the hole. The hole is spherical and has no spin, and the other core electrons are frozen, so there are no multiplets, spin–orbit splittings, satellites or widths. The structures were relaxed beforehand in our DFT code's HSE06. The runs have the one k-point (¼, ¼, ¼). The electron leaves the cell, and the hole's periodic images are removed by this study's own solution of Komsa and Pasquarello's model, with the layers' calculated optical permittivities. That leaves a lone hole at its nearest interface, with the thick layer on each side going on for ever, and with any layer of under 8.5 Å between them as it is. No layer has free carriers. The defect has the lowest form that a search found near its site, from starts that were built by rule or proposed by learned potentials. It's named as it was built, and its bonds show what it became. Only a few of the added and near atoms have a hole. Most near ones were picked for a bond to an added atom or for the largest change of their potential in our DFT code, so they aren't typical. Each charge has the spin that a search for lower electronic states found in our DFT code, and keeps it with the hole. Of the charges that stayed at the defect, those given are up to three that HSE06 has lowest as the Fermi level crosses the gap of Si, with the one at its top, and the neutral one of a bare O vacancy. None under −4 was tried, and those over +4 only for some impurities and added protons. The defect's own images are removed by that model too, with static permittivities, and its cell is lined up with the clean stack at the far atoms. Each binding energy is calculated as a difference from the same line in a gas, and put on an absolute scale by the measured Al 2p at 79.33 eV in Al(C₅H₇O₂)₃ (as given in Schaaf, Lawrence Berkeley Laboratory preprint LBL-4176, 1975, on an old scale that is probably about 0.2 eV low). A shift uses no measured value. The valence edge of Si is its bulk's, at the layer's middle in the clean stack, in each functional's own bands, and a crystal's includes spin–orbit coupling. Its distance from this cell's last filled level is our DFT code's, with r²SCAN's for PBEsol. A measurement from the Fermi level is higher by that level's height over the edge. Against measurements, this study's HSE06 values (r²SCAN's at metals) were off on average by 0.32 eV (28.4%) in 55 shifts of atoms at interfaces or defects (with the right sign in 50 of the 51 of 0.3 eV or more), 0.33 eV (12.1%) in 16 shifts between layers (with the right sign in 16 of the 16 of 0.3 eV or more) and 0.42 eV (42% of a typical shift of 1 eV) in 38 lines counted from another element's or from a metal's Fermi level. Our marks are 25% with nine right signs in ten for each of the first two groups, and 0.5 eV for the third. By those, the first misses. Without GeO₂'s values, whose miss led us to change Ge's PAW file, the first group was 0.29 eV (26.6%) off, and the first misses. 49 more measured values have no calculated one. A measured peak's assignment to a bonding is itself often inferred, and some were measured on another shell, as Ga's and Ge's 3d. As a test of the frozen core, HSE06's shifts between gas molecules were set against all-electron ΔSCF in PySCF: Al 2p was, on average over 2 shifts, 0.15 eV (12%) off. Each value is one atom's, in one small model, and atoms of one bonding differ by a few tenths of an eV in a glass. The core is frozen but for the hole."}, {"for": ["25%: a dangling bond on Si, backed by one Ge, one O and one Si, with Al in place of the Si (built at H102 and Si91), 0.7 Å into the Si₀.₇₅Ge₀.₂₅ from interface 1: Al290, added, with bonds to one Ge, one O and one Si"], "about": "XPS binding energies by ΔSCF in VASP 6.6.1, with plane waves to 420 eV and PAW potentials, in the screened hybrid HSE06, the meta-GGA r²SCAN and the GGA PBEsol, each self-consistent. A binding energy is the total energy with one core electron taken from one atom, less the ground state's, with the atoms held. The valence electrons relax about the hole. The hole is spherical and has no spin, and the other core electrons are frozen, so there are no multiplets, spin–orbit splittings, satellites or widths. The structures were relaxed beforehand in our DFT code's HSE06. The runs have the one k-point (¼, ¼, ¼). The electron leaves the cell, and the hole's periodic images are removed by this study's own solution of Komsa and Pasquarello's model, with the layers' calculated optical permittivities. That leaves a lone hole at its nearest interface, with the thick layer on each side going on for ever, and with any layer of under 8.5 Å between them as it is. No layer has free carriers. The defect has the lowest form that a search found near its site, from starts that were built by rule or proposed by learned potentials. It's named as it was built, and its bonds show what it became. Only a few of the added and near atoms have a hole. Most near ones were picked for a bond to an added atom or for the largest change of their potential in our DFT code, so they aren't typical. Each charge has the spin that a search for lower electronic states found in our DFT code, and keeps it with the hole. Of the charges that stayed at the defect, those given are up to three that HSE06 has lowest as the Fermi level crosses the gap of Si₀.₇₅Ge₀.₂₅, with the one at its top, and the neutral one of a bare O vacancy. None under −4 was tried, and those over +4 only for some impurities and added protons. The defect's own images are removed by that model too, with static permittivities, and its cell is lined up with the clean stack at the far atoms. Each binding energy is calculated as a difference from the same line in a gas, and put on an absolute scale by the measured Al 2p at 79.33 eV in Al(C₅H₇O₂)₃ (as given in Schaaf, Lawrence Berkeley Laboratory preprint LBL-4176, 1975, on an old scale that is probably about 0.2 eV low). A shift uses no measured value. The valence edge of Si₀.₇₅Ge₀.₂₅ is its bulk's, at the layer's middle in the clean stack, in each functional's own bands, and a crystal's includes spin–orbit coupling. Its distance from this cell's last filled level is our DFT code's, with r²SCAN's for PBEsol. A measurement from the Fermi level is higher by that level's height over the edge. Against measurements, this study's HSE06 values (r²SCAN's at metals) were off on average by 0.32 eV (28.4%) in 55 shifts of atoms at interfaces or defects (with the right sign in 50 of the 51 of 0.3 eV or more), 0.33 eV (12.1%) in 16 shifts between layers (with the right sign in 16 of the 16 of 0.3 eV or more) and 0.42 eV (42% of a typical shift of 1 eV) in 38 lines counted from another element's or from a metal's Fermi level. Our marks are 25% with nine right signs in ten for each of the first two groups, and 0.5 eV for the third. By those, the first misses. Without GeO₂'s values, whose miss led us to change Ge's PAW file, the first group was 0.29 eV (26.6%) off, and the first misses. 49 more measured values have no calculated one. A measured peak's assignment to a bonding is itself often inferred, and some were measured on another shell, as Ga's and Ge's 3d. As a test of the frozen core, HSE06's shifts between gas molecules were set against all-electron ΔSCF in PySCF: Al 2p was, on average over 2 shifts, 0.15 eV (12%) off. Each value is one atom's, in one small model, and atoms of one bonding differ by a few tenths of an eV in a glass. The core is frozen but for the hole."}], "members": [{"member": "0%: a dangling bond on Si, backed by two Si and one O, with Al in place of the Si (built at H102 and Si91), 0.7 Å into the Si from interface 1: Al290, added, with bonds to two Si and one O", "HSE06": 73.23, "r²SCAN": 73.34, "PBEsol": 73.65}, {"member": "25%: a dangling bond on Si, backed by one Ge, one O and one Si, with Al in place of the Si (built at H102 and Si91), 0.7 Å into the Si₀.₇₅Ge₀.₂₅ from interface 1: Al290, added, with bonds to one Ge, one O and one Si", "HSE06": 73.48, "r²SCAN": 73.58, "PBEsol": 73.85}], "agreement": {"margin": 0.1, "all methods": {"on_each_member's_sign": {"agree": 2, "disagree": 0}, "on_each_pair's_order": {"agree": 1, "disagree": 0}}, "r²SCAN against HSE06": {"on_each_member's_sign": {"agree": 2, "disagree": 0}, "on_each_pair's_order": {"agree": 1, "disagree": 0}, "mean_difference": 0.105, "mean_absolute_difference_as_percent_of_the_mean_size": 0.1, "mean_absolute_difference_in_changes_between_members_as_percent_of_their_mean_size": 4.0}, "PBEsol against HSE06": {"on_each_member's_sign": {"agree": 2, "disagree": 0}, "on_each_pair's_order": {"agree": 1, "disagree": 0}, "mean_difference": 0.395, "mean_absolute_difference_as_percent_of_the_mean_size": 0.5, "mean_absolute_difference_in_changes_between_members_as_percent_of_their_mean_size": 20.0}}}, {"quantity": "the change that the defect makes in an atom's O 1s binding energy, in eV, with the defect in charge 0", "methods_and_checks": [{"for": ["0%: a dangling bond on Si, backed by two Si and one O, with Al in place of the Si (built at H102 and Si91), 0.7 Å into the Si from interface 1: O97, bonded to the added Al, with bonds to one Al and one Si"], "about": "XPS binding energies by ΔSCF in VASP 6.6.1, with plane waves to 420 eV and PAW potentials, in the screened hybrid HSE06, the meta-GGA r²SCAN and the GGA PBEsol, each self-consistent. A binding energy is the total energy with one core electron taken from one atom, less the ground state's, with the atoms held. The valence electrons relax about the hole. The hole is spherical and has no spin, and the other core electrons are frozen, so there are no multiplets, spin–orbit splittings, satellites or widths. The structures were relaxed beforehand in our DFT code's HSE06. The runs have the one k-point (¼, ¼, ¼). The electron leaves the cell, and the hole's periodic images are removed by this study's own solution of Komsa and Pasquarello's model, with the layers' calculated optical permittivities. That leaves a lone hole at its nearest interface, with the thick layer on each side going on for ever, and with any layer of under 8.5 Å between them as it is. No layer has free carriers. The defect has the lowest form that a search found near its site, from starts that were built by rule or proposed by learned potentials. It's named as it was built, and its bonds show what it became. Only a few of the added and near atoms have a hole. Most near ones were picked for a bond to an added atom or for the largest change of their potential in our DFT code, so they aren't typical. Each charge has the spin that a search for lower electronic states found in our DFT code, and keeps it with the hole. Of the charges that stayed at the defect, those given are up to three that HSE06 has lowest as the Fermi level crosses the gap of Si, with the one at its top, and the neutral one of a bare O vacancy. None under −4 was tried, and those over +4 only for some impurities and added protons. The defect's own images are removed by that model too, with static permittivities, and its cell is lined up with the clean stack at the far atoms. Each binding energy is calculated as a difference from the same line in a gas, and put on an absolute scale by the measured O 1s at 539.9 eV in H₂O (as given in Huang, J. Chem. Theory Comput., 20, 7990, 2024). A shift uses no measured value. The valence edge of Si is its bulk's, at the layer's middle in the clean stack, in each functional's own bands, and a crystal's includes spin–orbit coupling. Its distance from this cell's last filled level is our DFT code's, with r²SCAN's for PBEsol. A measurement from the Fermi level is higher by that level's height over the edge. Against measurements, this study's HSE06 values (r²SCAN's at metals) were off on average by 0.32 eV (28.4%) in 55 shifts of atoms at interfaces or defects (with the right sign in 50 of the 51 of 0.3 eV or more), 0.33 eV (12.1%) in 16 shifts between layers (with the right sign in 16 of the 16 of 0.3 eV or more) and 0.42 eV (42% of a typical shift of 1 eV) in 38 lines counted from another element's or from a metal's Fermi level. Our marks are 25% with nine right signs in ten for each of the first two groups, and 0.5 eV for the third. By those, the first misses. Without GeO₂'s values, whose miss led us to change Ge's PAW file, the first group was 0.29 eV (26.6%) off, and the first misses. 49 more measured values have no calculated one. A measured peak's assignment to a bonding is itself often inferred, and some were measured on another shell, as Ga's and Ge's 3d. Of the shifts in the first two groups, O's 12 were 0.50 eV (32.1%) off. As a test of the frozen core, HSE06's shifts between gas molecules were set against all-electron ΔSCF in PySCF: O 1s was, on average over 15 shifts, 0.02 eV (1%) off. Each value is one atom's, in one small model, and atoms of one bonding differ by a few tenths of an eV in a glass. The core is frozen but for the hole."}, {"for": ["25%: a dangling bond on Si, backed by one Ge, one O and one Si, with Al in place of the Si (built at H102 and Si91), 0.7 Å into the Si₀.₇₅Ge₀.₂₅ from interface 1: O97, bonded to the added Al, with bonds to one Al and one Si"], "about": "XPS binding energies by ΔSCF in VASP 6.6.1, with plane waves to 420 eV and PAW potentials, in the screened hybrid HSE06, the meta-GGA r²SCAN and the GGA PBEsol, each self-consistent. A binding energy is the total energy with one core electron taken from one atom, less the ground state's, with the atoms held. The valence electrons relax about the hole. The hole is spherical and has no spin, and the other core electrons are frozen, so there are no multiplets, spin–orbit splittings, satellites or widths. The structures were relaxed beforehand in our DFT code's HSE06. The runs have the one k-point (¼, ¼, ¼). The electron leaves the cell, and the hole's periodic images are removed by this study's own solution of Komsa and Pasquarello's model, with the layers' calculated optical permittivities. That leaves a lone hole at its nearest interface, with the thick layer on each side going on for ever, and with any layer of under 8.5 Å between them as it is. No layer has free carriers. The defect has the lowest form that a search found near its site, from starts that were built by rule or proposed by learned potentials. It's named as it was built, and its bonds show what it became. Only a few of the added and near atoms have a hole. Most near ones were picked for a bond to an added atom or for the largest change of their potential in our DFT code, so they aren't typical. Each charge has the spin that a search for lower electronic states found in our DFT code, and keeps it with the hole. Of the charges that stayed at the defect, those given are up to three that HSE06 has lowest as the Fermi level crosses the gap of Si₀.₇₅Ge₀.₂₅, with the one at its top, and the neutral one of a bare O vacancy. None under −4 was tried, and those over +4 only for some impurities and added protons. The defect's own images are removed by that model too, with static permittivities, and its cell is lined up with the clean stack at the far atoms. Each binding energy is calculated as a difference from the same line in a gas, and put on an absolute scale by the measured O 1s at 539.9 eV in H₂O (as given in Huang, J. Chem. Theory Comput., 20, 7990, 2024). A shift uses no measured value. The valence edge of Si₀.₇₅Ge₀.₂₅ is its bulk's, at the layer's middle in the clean stack, in each functional's own bands, and a crystal's includes spin–orbit coupling. Its distance from this cell's last filled level is our DFT code's, with r²SCAN's for PBEsol. A measurement from the Fermi level is higher by that level's height over the edge. Against measurements, this study's HSE06 values (r²SCAN's at metals) were off on average by 0.32 eV (28.4%) in 55 shifts of atoms at interfaces or defects (with the right sign in 50 of the 51 of 0.3 eV or more), 0.33 eV (12.1%) in 16 shifts between layers (with the right sign in 16 of the 16 of 0.3 eV or more) and 0.42 eV (42% of a typical shift of 1 eV) in 38 lines counted from another element's or from a metal's Fermi level. Our marks are 25% with nine right signs in ten for each of the first two groups, and 0.5 eV for the third. By those, the first misses. Without GeO₂'s values, whose miss led us to change Ge's PAW file, the first group was 0.29 eV (26.6%) off, and the first misses. 49 more measured values have no calculated one. A measured peak's assignment to a bonding is itself often inferred, and some were measured on another shell, as Ga's and Ge's 3d. Of the shifts in the first two groups, O's 12 were 0.50 eV (32.1%) off. As a test of the frozen core, HSE06's shifts between gas molecules were set against all-electron ΔSCF in PySCF: O 1s was, on average over 15 shifts, 0.02 eV (1%) off. Each value is one atom's, in one small model, and atoms of one bonding differ by a few tenths of an eV in a glass. The core is frozen but for the hole."}], "members": [{"member": "0%: a dangling bond on Si, backed by two Si and one O, with Al in place of the Si (built at H102 and Si91), 0.7 Å into the Si from interface 1: O97, bonded to the added Al, with bonds to one Al and one Si", "HSE06": -0.63, "r²SCAN": -0.64, "PBEsol": -0.61}, {"member": "25%: a dangling bond on Si, backed by one Ge, one O and one Si, with Al in place of the Si (built at H102 and Si91), 0.7 Å into the Si₀.₇₅Ge₀.₂₅ from interface 1: O97, bonded to the added Al, with bonds to one Al and one Si", "HSE06": -0.65, "r²SCAN": -0.65, "PBEsol": -0.63}], "agreement": {"margin": 0.1, "all methods": {"on_each_member's_sign": {"agree": 2, "disagree": 0}, "on_each_pair's_order": {"agree": 0, "disagree": 0, "too_close_to_tell": 1}}, "r²SCAN against HSE06": {"on_each_member's_sign": {"agree": 2, "disagree": 0}, "on_each_pair's_order": {"agree": 0, "disagree": 0, "too_close_to_tell": 1}, "mean_difference": -0.005, "mean_absolute_difference_as_percent_of_the_mean_size": 0.8, "mean_absolute_difference_in_changes_between_members_as_percent_of_their_mean_size": null}, "PBEsol against HSE06": {"on_each_member's_sign": {"agree": 2, "disagree": 0}, "on_each_pair's_order": {"agree": 0, "disagree": 0, "too_close_to_tell": 1}, "mean_difference": 0.02, "mean_absolute_difference_as_percent_of_the_mean_size": 3.1, "mean_absolute_difference_in_changes_between_members_as_percent_of_their_mean_size": null}}}, {"quantity": "the change that the defect makes in an atom's Si 2p binding energy, in eV, with the defect in charge 0", "methods_and_checks": [{"for": ["0%: a dangling bond on Si, backed by two Si and one O, with Al in place of the Si (built at H102 and Si91), 0.7 Å into the Si from interface 1: Si88, bonded to the added Al, with bonds to three Si and one Al"], "about": "XPS binding energies by ΔSCF in VASP 6.6.1, with plane waves to 420 eV and PAW potentials, in the screened hybrid HSE06, the meta-GGA r²SCAN and the GGA PBEsol, each self-consistent. A binding energy is the total energy with one core electron taken from one atom, less the ground state's, with the atoms held. The valence electrons relax about the hole. The hole is spherical and has no spin, and the other core electrons are frozen, so there are no multiplets, spin–orbit splittings, satellites or widths. The structures were relaxed beforehand in our DFT code's HSE06. The runs have the one k-point (¼, ¼, ¼). The electron leaves the cell, and the hole's periodic images are removed by this study's own solution of Komsa and Pasquarello's model, with the layers' calculated optical permittivities. That leaves a lone hole at its nearest interface, with the thick layer on each side going on for ever, and with any layer of under 8.5 Å between them as it is. No layer has free carriers. The defect has the lowest form that a search found near its site, from starts that were built by rule or proposed by learned potentials. It's named as it was built, and its bonds show what it became. Only a few of the added and near atoms have a hole. Most near ones were picked for a bond to an added atom or for the largest change of their potential in our DFT code, so they aren't typical. Each charge has the spin that a search for lower electronic states found in our DFT code, and keeps it with the hole. Of the charges that stayed at the defect, those given are up to three that HSE06 has lowest as the Fermi level crosses the gap of Si, with the one at its top, and the neutral one of a bare O vacancy. None under −4 was tried, and those over +4 only for some impurities and added protons. The defect's own images are removed by that model too, with static permittivities, and its cell is lined up with the clean stack at the far atoms. Each binding energy is calculated as a difference from the same line in a gas, and put on an absolute scale by the measured Si 2p at 107.3 eV in SiH₄ (as given in Ozaki, arXiv:1607.05544, 2016). A shift uses no measured value. The valence edge of Si is its bulk's, at the layer's middle in the clean stack, in each functional's own bands, and a crystal's includes spin–orbit coupling. Its distance from this cell's last filled level is our DFT code's, with r²SCAN's for PBEsol. A measurement from the Fermi level is higher by that level's height over the edge. Against measurements, this study's HSE06 values (r²SCAN's at metals) were off on average by 0.32 eV (28.4%) in 55 shifts of atoms at interfaces or defects (with the right sign in 50 of the 51 of 0.3 eV or more), 0.33 eV (12.1%) in 16 shifts between layers (with the right sign in 16 of the 16 of 0.3 eV or more) and 0.42 eV (42% of a typical shift of 1 eV) in 38 lines counted from another element's or from a metal's Fermi level. Our marks are 25% with nine right signs in ten for each of the first two groups, and 0.5 eV for the third. By those, the first misses. Without GeO₂'s values, whose miss led us to change Ge's PAW file, the first group was 0.29 eV (26.6%) off, and the first misses. 49 more measured values have no calculated one. A measured peak's assignment to a bonding is itself often inferred, and some were measured on another shell, as Ga's and Ge's 3d. Of the shifts in the first two groups, Si's 36 were 0.20 eV (10.8%) off. As a test of the frozen core, HSE06's shifts between gas molecules were set against all-electron ΔSCF in PySCF: Si 2p was, on average over 5 shifts, 0.26 eV (12%) too large. Each value is one atom's, in one small model, and atoms of one bonding differ by a few tenths of an eV in a glass. The core is frozen but for the hole."}, {"for": ["25%: a dangling bond on Si, backed by one Ge, one O and one Si, with Al in place of the Si (built at H102 and Si91), 0.7 Å into the Si₀.₇₅Ge₀.₂₅ from interface 1: Si88, bonded to the added Al, with bonds to two Si, one Al and one Ge"], "about": "XPS binding energies by ΔSCF in VASP 6.6.1, with plane waves to 420 eV and PAW potentials, in the screened hybrid HSE06, the meta-GGA r²SCAN and the GGA PBEsol, each self-consistent. A binding energy is the total energy with one core electron taken from one atom, less the ground state's, with the atoms held. The valence electrons relax about the hole. The hole is spherical and has no spin, and the other core electrons are frozen, so there are no multiplets, spin–orbit splittings, satellites or widths. The structures were relaxed beforehand in our DFT code's HSE06. The runs have the one k-point (¼, ¼, ¼). The electron leaves the cell, and the hole's periodic images are removed by this study's own solution of Komsa and Pasquarello's model, with the layers' calculated optical permittivities. That leaves a lone hole at its nearest interface, with the thick layer on each side going on for ever, and with any layer of under 8.5 Å between them as it is. No layer has free carriers. The defect has the lowest form that a search found near its site, from starts that were built by rule or proposed by learned potentials. It's named as it was built, and its bonds show what it became. Only a few of the added and near atoms have a hole. Most near ones were picked for a bond to an added atom or for the largest change of their potential in our DFT code, so they aren't typical. Each charge has the spin that a search for lower electronic states found in our DFT code, and keeps it with the hole. Of the charges that stayed at the defect, those given are up to three that HSE06 has lowest as the Fermi level crosses the gap of Si₀.₇₅Ge₀.₂₅, with the one at its top, and the neutral one of a bare O vacancy. None under −4 was tried, and those over +4 only for some impurities and added protons. The defect's own images are removed by that model too, with static permittivities, and its cell is lined up with the clean stack at the far atoms. Each binding energy is calculated as a difference from the same line in a gas, and put on an absolute scale by the measured Si 2p at 107.3 eV in SiH₄ (as given in Ozaki, arXiv:1607.05544, 2016). A shift uses no measured value. The valence edge of Si₀.₇₅Ge₀.₂₅ is its bulk's, at the layer's middle in the clean stack, in each functional's own bands, and a crystal's includes spin–orbit coupling. Its distance from this cell's last filled level is our DFT code's, with r²SCAN's for PBEsol. A measurement from the Fermi level is higher by that level's height over the edge. Against measurements, this study's HSE06 values (r²SCAN's at metals) were off on average by 0.32 eV (28.4%) in 55 shifts of atoms at interfaces or defects (with the right sign in 50 of the 51 of 0.3 eV or more), 0.33 eV (12.1%) in 16 shifts between layers (with the right sign in 16 of the 16 of 0.3 eV or more) and 0.42 eV (42% of a typical shift of 1 eV) in 38 lines counted from another element's or from a metal's Fermi level. Our marks are 25% with nine right signs in ten for each of the first two groups, and 0.5 eV for the third. By those, the first misses. Without GeO₂'s values, whose miss led us to change Ge's PAW file, the first group was 0.29 eV (26.6%) off, and the first misses. 49 more measured values have no calculated one. A measured peak's assignment to a bonding is itself often inferred, and some were measured on another shell, as Ga's and Ge's 3d. Of the shifts in the first two groups, Si's 36 were 0.20 eV (10.8%) off. As a test of the frozen core, HSE06's shifts between gas molecules were set against all-electron ΔSCF in PySCF: Si 2p was, on average over 5 shifts, 0.26 eV (12%) too large. Each value is one atom's, in one small model, and atoms of one bonding differ by a few tenths of an eV in a glass. The core is frozen but for the hole."}], "members": [{"member": "0%: a dangling bond on Si, backed by two Si and one O, with Al in place of the Si (built at H102 and Si91), 0.7 Å into the Si from interface 1: Si88, bonded to the added Al, with bonds to three Si and one Al", "HSE06": -0.26, "r²SCAN": -0.26, "PBEsol": -0.23}, {"member": "25%: a dangling bond on Si, backed by one Ge, one O and one Si, with Al in place of the Si (built at H102 and Si91), 0.7 Å into the Si₀.₇₅Ge₀.₂₅ from interface 1: Si88, bonded to the added Al, with bonds to two Si, one Al and one Ge", "HSE06": -0.27, "r²SCAN": -0.28, "PBEsol": -0.25}], "agreement": {"margin": 0.1, "all methods": {"on_each_member's_sign": {"agree": 2, "disagree": 0}, "on_each_pair's_order": {"agree": 0, "disagree": 0, "too_close_to_tell": 1}}, "r²SCAN against HSE06": {"on_each_member's_sign": {"agree": 2, "disagree": 0}, "on_each_pair's_order": {"agree": 0, "disagree": 0, "too_close_to_tell": 1}, "mean_difference": -0.005, "mean_absolute_difference_as_percent_of_the_mean_size": 1.9, "mean_absolute_difference_in_changes_between_members_as_percent_of_their_mean_size": null}, "PBEsol against HSE06": {"on_each_member's_sign": {"agree": 2, "disagree": 0}, "on_each_pair's_order": {"agree": 0, "disagree": 0, "too_close_to_tell": 1}, "mean_difference": 0.025, "mean_absolute_difference_as_percent_of_the_mean_size": 9.4, "mean_absolute_difference_in_changes_between_members_as_percent_of_their_mean_size": null}}}]}